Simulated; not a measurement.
{"formula": "RbAmTe2", "space_group": "R-3m", "property": "magnetic ground state among collinear orders", "method": {"name": "r²SCAN+rVV10", "program": "dft", "known_error": "On compounds of Ce, Yb and the actinides in our tests, it told rightly whether a magnet has a net moment or is an antiferromagnet in 29 of 41, and gave moments to 30 of 43 that have no magnetic order."}, "notes": ["The moments are spins alone, and a site's is that within a sphere whose radius is about 0.4 of its atom's shortest bond.", "The values with spin–orbit coupling rest on a further run, with no atom moved and the spins started along c. All the others leave it out.", "The polarisation is averaged over about 0.1 eV.", "Nearly all the compounds of Am from which the hull is built are copies of like elements' compounds, so a missing competing phase is likelier than usual.", "A partly filled 5f shell has several states in r²SCAN, and a calculation can end in one that is up to 0.1 eV per atom above the lowest, with another gap and another ranking of the magnetic orders. In our tests, r²SCAN's volumes for metals with moments on americium ran from 4 to 15% too large. In our tests against measurement, r²SCAN bound trivalent americium too weakly, by about 0.8 eV for each Am atom, and tetravalent by 0.4. So it can make americium divalent where it really isn't.", "The moments on americium are the spins alone, without the orbital moment. In trivalent americium, the usual kind, the orbital moment cancels the spin, so americium may really have no moment.", "r²SCAN+rVV10 can give a metal moments that are too large, or that the real one lacks, and can choose the wrong order."], "caution": "Some of these results are doubtful; see the notes after them.", "structure": {"cell": {"a": 4.632, "c": 24.922}, "sites": [["Rb", "3a", 0, 0, 0], ["Am", "3b", 0, 0, 0.5], ["Te", "6c", 0, 0, 0.234]], "relaxed_in": "r²SCAN+rVV10", "starting_structure": "a guess, made by putting other elements into another crystal's structure, with its cell estimated from like compounds, by learned potentials and a fit to DFT's volumes"}, "values": {"magnetic_order": "ferromagnetic", "kind_of_order_is_decided_in_this_method": false, "net_moment_μB_per_formula_unit": 6.0, "magnetisation_T": 0.45, "site_moments_μB": {"Am": 6.23, "Te": -0.18}, "spin_polarisation_at_fermi_level_percent": 100, "whole_band_gap_of_the_insulating_spin_eV": 2.62, "with_spin_orbit": {"sizes_of_spin_moments_μB": {"Am": 6.0, "Te": 0.14}, "net_spin_moment_μB_per_formula_unit": 5.89}, "without_it_on_the_same_k_points": {"sizes_of_spin_moments_μB": {"Am": 6.23, "Te": 0.18}, "net_spin_moment_μB_per_formula_unit": 6.0}, "list_of_orders": [{"order": "spins opposed in none of the Am–Am pairs at 4.62 Å and all at 8.76 Å", "energy_meV_per_magnetic_atom": 0.0}, {"order": "parallel spins", "energy_meV_per_magnetic_atom": 0}, {"order": "spins opposed in none of the Am–Am pairs at 4.62 Å and half at 8.76 Å", "energy_meV_per_magnetic_atom": 0.1}, {"order": "spins opposed in 1/3 of the Am–Am pairs at 4.62 Å and 5/6 at 8.76 Å", "energy_meV_per_magnetic_atom": 47}]}, "ground_state": {"method": "r²SCAN+rVV10", "program": "dft", "energy_above_hull_meV_per_atom": 1}, "notes_on_the_results": {"notes": ["By their coarse meshes of k-points, the list's energies can be several meV off.", "The magnetic order is undecided, since the lowest states are too close to rank with confidence. One of them has opposed spins and no net moment, and the values are for another.", "This is the lowest state found from ten collinear starts. The list's distances and energies, per Am, are from rougher runs with fewer k-points, on the structure relaxed from parallel spins. With the two compared states relaxed and with the full k-points, the best other state lies 0.9 meV per Am higher. The list leaves out further states, from +78 up.", "It is a half-metal, with its gap in the minority spin. DFT can miss strong correlation in the 5f bands of americium, so the real states at the Fermi level may be quite different."]}}